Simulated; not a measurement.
{"what": "Modifying a surface, as before an etch: added Cl, on bare Pt(110)", "coverage": "1 Cl atom in the cell, which is 1.1 per nm², or 1/8 for each (1×1) cell of the unreconstructed face", "series": "The coverage changes, through 1, 2, 4, 6, 8, 12 and 16 in the cell.", "method": "Plane-wave PAW DFT in our DFT code, with a smooth cutoff centred on 570 eV, a shifted 3×4 mesh, a dipole correction, and Gaussian smearing of 0.2 eV, extrapolated to zero. Slabs and gases were relaxed in r²SCAN+rVV10. RPBE and rev-vdW-DF2 are single points on the r²SCAN+rVV10 structures and lattice, and of those only rev-vdW-DF2 has dispersion. The cell keeps the untreated lattice, so a modified layer can be strained. Energies have no zero-point, thermal or spin–orbit terms, and none is a barrier. Each slab's energy had a search for lower electronic states, spin-polarised ones included. Each gas is the lowest of a few shapes, in each functional's own lowest spin, which needn't be the measured ground state.", "starting_surface": "Pt₆₄, over 87.2 Å². The slab was cut from the bulk crystal, with 8 atomic layers. The lowest 3 are held at the bulk's places. It lacks any reconstruction that needs a larger cell or another number of atoms, which the real clean face can have.", "search": "Basin hopping with short anneals, on the learned potentials PET-MAD-XS and PET-MAD-S (1.6), which have no spin, tried 6,543 structures, with the added atoms on the surface, in its bonds and beneath it. The surface's own atoms could move, but none was added or lost. A structure didn't count if a molecule had come off, if two like added atoms had bonded, if one lay among the held atoms, or if it stood over 6 Å above the starting top. DFT calculated 10 of them and relaxed 3, with PET-MAD-S choosing the optimiser's steps. The lowest in this cell needn't be the real surface's form, nor one that it can reach.", "known_errors": "This kind's check against measurements passed for structures, and missed for energies and levels. In r²SCAN+rVV10, 25 bond lengths of adatoms on metals, Si and Ge were off by a mean 1.3% (0.03 Å), and the commonest site was right in all 30 layers, though for I on Ni(100) the lowest structure was a rebuilt one, and not the measured overlayer. It overbound H, O, Cl and I on metals by a mean 12% of the bond to the free atom (0.41 eV in 14 cases, against a mark of 8%), and by 28% in the four with a halogen. On those 14, rev-vdW-DF2 erred by 12% and RPBE by 5%. They take the lowest calculated coverage, which can be below the measured one. In r²SCAN+rVV10, eight changes of a work function, ionisation energy or electron affinity were off by a mean 38% (0.51 eV, against a mark of 25%), and 11 of 12 measured signs were right. The largest error was 87% (2.6 eV), for O on diamond, where the search found a rebuilt layer that the real surface needn't have. Against nine measured enthalpies of reactions among main-group gases, the bare electronic energies were off by a mean 2% (0.16 eV) in r²SCAN+rVV10, 8% in RPBE, 5% in rev-vdW-DF2 and 2% in HSE06. Against four of tungsten's fluorides, which also lack spin–orbit coupling, r²SCAN+rVV10 overbound by a mean 7% (0.9 eV). Removal energies haven't been checked against measurements, and aren't etch rates. They can jump by several eV between coverages, with how well the hole heals. Of about 1,600 whose remaining atoms another calculation also reached, a fifth were over 10% lower with the rest in its lowest known form. RPBE's removal energies can be far below the others'. In one test each on Si, TiN and HfO₂, relaxing the slabs in RPBE at its own volume raised them by 1, 5 and 19% (up to 0.65 eV), which closed under a fifth of that difference. A second search, twice as hard and from another seed, ended over 0.05 eV a cell above or below the first in 3 of 78 plain overlayers, and in 33 of 76 rebuilt layers. Those 33 differed by a median 3% of the mean reaction energy (0.04 eV), and four by over 10%. On the same structures and one k-point, VASP differed from our DFT code by a mean 0.7% in both 173 reaction energies (0.01 eV) and 100 removal energies (0.03 eV).", "doubts": ["Some of these results are doubtful; see the notes after them."], "lowest_structure_in_r²SCAN+rVV10": "The added atoms lie on the surface, and break none of its back bonds.", "reaction_energies_eV (negative is downhill)": [{"reaction": "1/2 Cl₂(g) → Cl(surface)", "mean_from_the_starting_surface": {"r²SCAN+rVV10": -2.16, "RPBE": -1.59, "rev-vdW-DF2": -1.99}, "methods_on_its_sign": "they agree"}, {"reaction": "Cl(g) → Cl(surface)", "mean_from_the_starting_surface": {"r²SCAN+rVV10": -3.47, "RPBE": -2.89, "rev-vdW-DF2": -3.4}, "methods_on_its_sign": "they agree"}, {"reaction": "HCl(g) → Cl(surface) + 1/2 H₂(g)", "mean_from_the_starting_surface": {"r²SCAN+rVV10": -1.2, "RPBE": -0.69, "rev-vdW-DF2": -1.13}, "methods_on_its_sign": "they agree"}], "taking_off_an_atom": {"about": "The energy to take one atom of the surface into the gas, alone or with ligands from within 5 Å. PET-MAD-S ranked up to 12 unlike atoms that have enough within that reach, mostly with only their own and the nearest others, and DFT relaxed what the easiest of those left behind. That had no further search, so each value is an upper bound on its reaction's energy in this cell. A lone atom was taken from a modified site. Bonds and moves are net changes, since a like atom can drop into the hole. Only these products were tried.", "from_this_surface": [{"leaves_as": "Pt(g)", "its_unpaired_electrons_in_r²SCAN+rVV10": 2, "energy_eV": {"r²SCAN+rVV10": 6.06, "RPBE": 4.63, "rev-vdW-DF2": 5.81}, "methods_on_the_sign": "they agree", "bonds_cut": {"Pt–Pt": 7, "Pt–Cl": 1}, "net_bonds_gained_by_the_rest": {"Pt–Cl": 1}, "atoms_tried": 1, "largest_move_of_the_rest_Å": 2.78, "doubts": ["Some of these results are doubtful; see the notes after them."], "notes_on_the_results": {"doubts": ["It's magnetic in r²SCAN+rVV10 (10.5 μB over all atoms) but hardly or not at all in RPBE, so that may be r²SCAN's known excess of magnetism.", "In r²SCAN+rVV10 the program warned of: unconfirmed state.", "In RPBE the program warned of: unconfirmed state.", "In rev-vdW-DF2 the program warned of: unconfirmed state."]}}], "from_the_starting_surface": [{"leaves_as": "Pt(g)", "its_unpaired_electrons_in_r²SCAN+rVV10": 2, "energy_eV": {"r²SCAN+rVV10": 6.12, "RPBE": 4.68, "rev-vdW-DF2": 5.86}, "methods_on_the_sign": "they agree", "bonds_cut": {"Pt–Pt": 7}, "atoms_tried": 3, "largest_move_of_the_rest_Å": 0.16, "doubts": ["Some of these results are doubtful; see the notes after them."], "notes_on_the_results": {"doubts": ["It's magnetic in r²SCAN+rVV10 (15.1 μB over all atoms) but hardly or not at all in RPBE, so that may be r²SCAN's known excess of magnetism.", "In r²SCAN+rVV10 the program warned of: unconfirmed state.", "In RPBE the program warned of: unconfirmed state.", "In rev-vdW-DF2 the program warned of: unconfirmed state."]}}]}, "the_modified_layer": {"about": "All in r²SCAN+rVV10, as means over each group. For the surface's own atoms, two numbers are the values before and after the modification. Bonds are judged by distance. A back bond joins two of the starting surface's atoms, other than H and terminal groups, and counts as broken once it's 25% longer or another atom has gone into it. ICOHP (more negative for a stronger covalent bond, and not a bond energy) and the bond order ICOBI come from our DFT code's own, still provisional projection, and compare only between bonds of the same elements. Bader's charges are left out where their basins are in doubt. Löwdin's depend on the projection, and show only trends.", "added_atoms": [{"atoms": "1 Cl, bonded to 2 Pt", "height_over_those_Å": 1.94, "Bader_charge_e": -0.34, "Löwdin_charge_e": -0.26, "Cl–Pt": {"length_Å": 2.374, "ICOHP_eV": -2.3, "ICOBI": 0.34}}], "lowest_and_highest_added_atom_over_the_starting_top_Å": [1.99, 1.99], "mean_distance_to_the_nearest_like_added_atom_Å": {"Cl": 7.85}, "the_surface's_atoms": [{"atoms": "2 Pt, bonded to 1 Cl of the added atoms", "rise_Å": 0.05, "Bader_charge_e": [-0.03, 0.12], "change_of_Löwdin_charge_e": 0.14, "size_of_the_Hirshfeld_moment_μB": [0.37, 0.11], "back_bonds_an_atom": {"before": 7.0, "kept": 7.0}, "kept_back_bonds": {"to": "Pt", "length_Å": [2.705, 2.729], "ICOHP_eV": [-1.25, -1.15], "ICOBI": [0.221, 0.199]}}], "broken_back_bonds_in_the_cell": 0, "the_cell's_net_and_summed_absolute_moments_μB": {"before": [19.29, 19.3], "after": [15.93, 15.9]}}, "levels_eV": {"work_function_before_and_after": {"r²SCAN+rVV10": [5.34, 5.51], "RPBE": [5.12, 5.25], "rev-vdW-DF2": [5.57, 5.65]}, "its_change": {"r²SCAN+rVV10": 0.17, "RPBE": 0.14, "rev-vdW-DF2": 0.08}}, "other_structures": {"others_that_r²SCAN+rVV10_relaxed_to_within_0.01_to_0.2_eV_a_cell": 1, "some_with_other_sites_or_bonds (which needn't be the next lowest)": [{"r²SCAN+rVV10_energy_above_this_one_eV_a_cell": 0.4, "added_atoms": "1 Cl bonded to 2 Pt. Broken bonds of the surface's own: 5. New ones: 2."}]}, "structure": {"about": "Relaxed in r²SCAN+rVV10, in Cartesian Å, and without its 40 deepest atoms.", "cell": [[11.102, 0.0, 0.0], [0.0, 7.851, 0.0], [0.0, 0.0, 29.0]], "added": ["Cl 1.39 3.92 13.60"], "others": ["Pt 2.75 3.93 11.66", "Pt 0.02 3.93 11.66", "Pt 5.55 3.92 11.62", "Pt 8.33 3.92 11.62", "Pt 8.34 7.85 11.60", "Pt 5.54 7.85 11.60", "Pt 0.01 7.85 11.59", "Pt 2.77 7.85 11.59", "Pt 6.94 1.96 10.43", "Pt 6.94 5.89 10.43", "Pt 9.71 1.97 10.42", "Pt 4.17 1.97 10.42", "Pt 9.71 5.88 10.42", "Pt 4.17 5.88 10.42", "Pt 1.39 1.95 10.35", "Pt 1.39 5.90 10.35", "Pt 11.08 3.93 8.98", "Pt 2.80 3.93 8.98", "Pt 8.32 3.93 8.94", "Pt 5.56 3.93 8.94", "Pt 8.32 0.00 8.93", "Pt 5.56 0.00 8.93", "Pt 11.10 0.00 8.91", "Pt 2.78 0.00 8.91"]}, "notes_on_the_results": {"doubts": ["It's magnetic in r²SCAN+rVV10 (15.9 μB over all atoms) but hardly or not at all in RPBE, so that may be r²SCAN's known excess of magnetism.", "In r²SCAN+rVV10 the program warned of: unconfirmed state.", "In RPBE the program warned of: unconfirmed state.", "In rev-vdW-DF2 the program warned of: unconfirmed state.", "Of the starting surface: It's magnetic in r²SCAN+rVV10 (19.3 μB over all atoms) but hardly or not at all in RPBE, so that may be r²SCAN's known excess of magnetism.", "Of the starting surface: In r²SCAN+rVV10 the program warned of: unconfirmed state.", "Of the starting surface: In RPBE the program warned of: unconfirmed state.", "Of the starting surface: In rev-vdW-DF2 the program warned of: unconfirmed state."]}, "run_times": ["r²SCAN+rVV10 relaxation of the starting surface in our DFT code, with other functionals' single points (64 atoms): 4,188 s on 16 vCPUs (AMD EPYC).", "r²SCAN+rVV10 relaxations of a gas in our DFT code, with other functionals' single points, 5 runs (1 to 2 atoms): 29 to 1,195 s each on 8 vCPUs (AMD EPYC).", "relaxations with the treatment undone, on the learned potential PET-MAD-S (1.6): 26 s on 32 vCPUs (AMD EPYC).", "r²SCAN+rVV10 relaxations of the surfaces that products leave behind, in our DFT code, with other functionals' single points, 2 runs (63 to 64 atoms): 1,064 to 1,653 s each on 32 vCPUs (AMD EPYC).", "basin hopping on the learned potentials PET-MAD-XS and PET-MAD-S (1.6), 2 runs (65 atoms): 544 to 708 s each on 16 vCPUs (AMD EPYC).", "r²SCAN+rVV10 relaxations of a coverage's candidates in our DFT code, with other functionals' single points (65 atoms): 3,148 s on 32 vCPUs (AMD EPYC)."]}